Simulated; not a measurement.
{"formula": "Sr4Rh2Ag", "space_group": "Cm", "property": "magnetic ground state among collinear orders", "method": {"name": "r²SCAN", "program": "dft", "known_error": "On metals with no moment on V to Ni or in an f shell in our tests, it told rightly whether a magnet has a net moment or is an antiferromagnet in 4 of 7, gave moments to 7 of 18 that have no magnetic order, and made weak magnets' moments several times too large. Its competing phases and elements may have used any of our builds. Put on one zero, their energies agreed within 0.13 meV per atom in nine of ten, but about one magnetic run in fifty ended in another state."}, "notes": ["The moments are spins alone, and a site's is that within a sphere whose radius is about 0.4 of its atom's shortest bond.", "A label such as Sr2 counts that element's sites, in the structure's order."], "caution": "Some of these results are doubtful; see the notes after them.", "values": {"magnetic_order": "antiferromagnetic", "kind_of_order_is_decided_in_this_method": true, "net_moment_μB_per_formula_unit": 0.0, "site_moments_μB": {"Sr2": [0.01, -0.01], "Sr5": [0.01, -0.01], "Rh1": [0.01, -0.01], "Rh2": [0.06, -0.06], "Rh3": [0.05, -0.05], "Ag2": [0.02, -0.02]}, "list_of_orders": [{"order": "an opposed order", "energy_meV_per_magnetic_atom": -1.9}, {"order": "the ground state's order (spins opposed in none of the Rh3–Rh3 pairs at 4.50 Å and all of the Rh2–Rh3 pairs at 5.58 Å)", "energy_meV_per_magnetic_atom": -0.7}, {"order": "spins opposed in all of the Rh3–Rh3 pairs at 4.50 Å and half of the Rh2–Rh3 pairs at 5.58 Å", "energy_meV_per_magnetic_atom": -0.6}, {"order": "parallel spins", "energy_meV_per_magnetic_atom": 0}]}, "structure": {"cell": {"a": 12.179, "b": 9.063, "c": 8.558, "beta": 109.16}, "sites": [["Sr", "2a", 0, 0, 0], ["Sr", "2a", 0.0107, 0, 0.5169], ["Sr", "2a", 0.4859, 0, 0.0104], ["Sr", "2a", 0.5055, 0, 0.5057], ["Sr", "4b", 0.215, 0.2362, 0.8654], ["Sr", "4b", 0.2426, 0.2254, 0.3641], ["Rh", "2a", 0.2701, 0, 0.1339], ["Rh", "2a", 0.3262, 0, 0.6672], ["Rh", "4b", 0.4183, 0.2516, 0.712], ["Ag", "2a", 0.7923, 0, 0.6435], ["Ag", "2a", 0.786, 0, 0.1526]], "relaxed_in": "r²SCAN", "starting_structure": "a calculated one from the Alexandria database"}, "ground_state": {"method": "r²SCAN", "program": "dft", "energy_above_hull_meV_per_atom": 58}, "notes_on_the_results": {"notes": ["By their coarse meshes of k-points, the list's energies can be several meV off.", "Spins are parallel out to 4.56 Å, and opposed in all of the Rh2–Rh3 pairs at 5.58 Å and in all of the Rh3–Rh3 pairs at 6.09 Å. Each spin is spread over several atoms or lies between them. The spin density's absolute value adds up to 0.68 μB per formula unit, and the moments within atomic spheres, without their signs, to 0.11. The state that counts as parallel spins has a net moment of 0.43 μB per formula unit, though part of that state's own spin density is opposed, so that its absolute value adds up to 0.72. DFT often gives a metal weak moments that the real one lacks, so this one's may not be real.", "This is the lowest state found from 12 collinear starts. The list's distances and energies, per magnetic atom, are from rougher runs with fewer k-points, on the structure relaxed from parallel spins. With the full k-points, and relaxed only where that promised a gain, this state lies 3.8 meV per magnetic atom below parallel spins. Relaxing this order promised next to no gain, so its structure is the one to which the parallel start relaxed. Most of the moment lies outside the spheres of the atoms that count as magnetic, so these energies aren't couplings between those atoms' spins. The list leaves out the starts that lost their opposed spins, or that were compared only on other k-points, and some higher states. With the full k-points, the start that is lowest in the list ends 2.8 meV per magnetic atom above this order, before either is relaxed. On the structure relaxed from parallel spins, this order lies 3.8 meV per magnetic atom below them with the full k-points, and 3.4 below them with a finer mesh. The atoms that count as magnetic here are 3/4 of the Rh."]}}